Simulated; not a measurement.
{"formula": "In2GeSe4", "space_group": "C2/m", "property": "surface energy and band edges", "of": {"face": "(1 0 0)", "termination": "half a plane of Ge, with Se at 1.55 Å beneath it as cut"}, "method": {"name": "r²SCAN+rVV10 on a slab, with HSE06 for the band edges that are marked so", "program": "dft", "known_error": "In our tests on ten faces, ionisation energies were on average 0.4 eV off in HSE06 and 0.8 in r²SCAN, and up to 1.1 and 1.7 too low (MgO), and seven faces' affinities 0.3 and 0.4 eV off on average, and up to 0.9 and 1.2; the surface energy is untested."}, "notes": ["The cut leaves half of one plane on each side, and a face that ends in a whole plane can have very different values.", "The cut breaks 11.1 Ge–Se (2.79 to 2.81 Å) bonds per nm², for the two new faces together.", "The slab is bare and stoichiometric. A learned potential (PET-OMat) chose its cut and starting positions, from which r²SCAN+rVV10 relaxed it, with its middle held. A reconstruction may have been missed."], "caution": "The crystal's structure or ground state is in some doubt; see the notes after the results.", "structure": {"cell": {"a": 14.169, "b": 3.993, "c": 6.787, "beta": 114.85}, "sites": [["In", "4i", 0.27, 0, 0.2872], ["Ge", "2a", 0, 0, 0], ["Se", "4i", 0.1206, 0, 0.4467], ["Se", "4i", 0.3637, 0, 0.0131]], "relaxed_in": "r²SCAN+rVV10", "starting_structure": "a calculated one from the Alexandria database", "slab": {"atoms": 42, "thickness_A": 19.3, "surface_cell": {"a": 6.79, "b": 7.99, "gamma": 90.0}}}, "values": {"surface_energy_J_per_m2": 0.28, "ionisation_energy_eV": 4.9, "electron_affinity_eV": 4.62, "ionisation_energy_hse06_eV": 4.99, "electron_affinity_hse06_eV": 4.43, "gap_at_face_eV": 0.27, "tensile_surface_stress_averaged_over_directions_N_per_m": 0.2, "outer_atoms_move_out_from_slab_middle_A": {"Ge": -0.35}}, "ground_state": {"method": "r²SCAN+rVV10", "program": "dft", "energy_above_hull_meV_per_atom": 64, "magnetic_order": "none"}, "notes_on_the_results": {"notes": ["The remaining notes are on the crystal's structure and ground state.", "In r²SCAN+rVV10, a gap as narrow as this crystal's is often half the real one, or less."]}, "run_times": {"this_property": ["The learned potential PET-OMat, first guess at the structure, which DFT may not use (7 atoms): 6 s on 4 vCPUs (AMD EPYC).", "The learned potential PET-OMat, screening and relaxations of candidate slabs, 3 runs (at most 128 atoms): from 48 s (1 face) to 6.5 min (15 faces) on 16 vCPUs (AMD EPYC), summing to 8.5 min.", "r²SCAN+rVV10 relaxation in a fixed cell (28 atoms, 12 k-points, cell with vacuum, 7 steps): 2.2 min on 4 vCPUs (Intel Xeon Platinum 8488C).", "r²SCAN+rVV10 single point, 4 runs: from 9 s (7 atoms, 180 k-points) to 44 s (28 atoms, 20 k-points, cell with vacuum) on 4 vCPUs, summing to 93 s.", "r²SCAN+rVV10 relaxation in a fixed cell, 7 runs (cell with vacuum): from 26 s (28 atoms, 12 k-points, 6 steps) to 3.7 min (84 atoms, 8 k-points, 9 steps) on 16 vCPUs (AMD EPYC), summing to 9.4 min.", "r²SCAN+rVV10 single point, 12 runs: from 12 s (28 atoms, 9 k-points, cell with vacuum) to 1.8 min (84 atoms, 15 k-points, cell with vacuum) on 16 vCPUs (AMD EPYC), summing to 8.0 min.", "r²SCAN+rVV10 single point with band energies, 4 runs (cell with vacuum): from 61 s (42 atoms, 20 k-points, bands at 20 k-points) to 4.0 min (84 atoms, 15 k-points, bands at 17 k-points) on 16 vCPUs (AMD EPYC), summing to 7.5 min.", "r²SCAN+rVV10 single point with band energies, 2 runs (7 atoms, bands at 1 k-point): 10 s (108 k-points) and 11 s (135 k-points) on 4 vCPUs (AMD EPYC).", "HSE06 single point with band energies, 2 runs (7 atoms, 108 k-points): 25 s (bands at 5 k-points) and 48 s (bands at 8 k-points) on 16 vCPUs.", "HSE06 single point, 4 runs (cell with vacuum): from 77 s (28 atoms, 9 k-points) to 9.4 min (56 atoms, 6 k-points) on 16 vCPUs (AMD EPYC), summing to 14 min.", "Together these used 13 vCPU-hours.", "These runs were for 4 cuts of its faces together."]}}